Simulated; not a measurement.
{"formula": "CuAu5", "space_group": "P-62m", "property": "relaxed structure and formation energy", "method": {"name": "r²SCAN", "program": "dft", "known_error": "On alloys and other crystals with few anions or none in our tests, it missed measured formation enthalpies by 0.05 eV per atom and volumes by 1.5% on average. Its competing phases and elements may have used any of our builds. Put on one zero, their energies agreed within 0.13 meV per atom in nine of ten, but about one magnetic run in fifty ended in another state."}, "notes": ["A learned potential took the relaxation's first steps, and DFT finished it. No distortion of lower symmetry was looked for, except any that an order of spins or orbitals brings, so the crystal may be unstable against one.", "The values with spin–orbit coupling rest on a further run, with no atom moved. All the others leave it out.", "The hull is built from a list of measured and predicted phases of these elements, in the same method. Most of those were relaxed by a learned potential and then loosely by DFT, which in a few left the potential's cell as it was.", "In our tests the cohesive energies of 22 transition metals missed by 0.4 eV per atom on average, and a compound carries its elements' errors in proportion.", "The states at the Fermi level are averaged over about 0.1 eV.", "A label such as Au1 counts that element's sites, in the structure's order.", "The formation energy is relative to fcc Cu and fcc Au."], "values": {"formation_energy_eV_per_atom": 0.008, "energy_above_hull_meV_per_atom": 31, "cohesive_energy_eV_per_atom": 3.49, "band_gap_eV": 0.0, "states_at_fermi_level_per_eV_per_atom": 0.29, "unenhanced_sommerfeld_coefficient_mJ_per_K2_per_mol_of_atoms": 0.68, "density_g_per_cm3": 17.38, "volume_Å3_per_atom": 16.69, "magnetic_order": "none", "formation_energy_with_spin_orbit_eV_per_atom": 0.003, "band_gap_with_spin_orbit_eV": 0.0, "states_at_fermi_level_with_spin_orbit_per_eV_per_atom": 0.31, "dimensions_of_bonding": 3, "is_polar": false, "nearest_neighbours_Å": {"Au–Au": 2.79, "Cu–Au": 2.86}, "neighbours": {"Cu": "12 Au at 2.86 Å [anticuboctahedron]", "Au1": "3 Cu at 2.86 Å and 9 Au (3 at 2.86 and 6 at 2.89 Å) [anticuboctahedron]", "Au2": "10 Au (2 at 2.79 and 8 at 2.89 Å) and 2 Cu at 2.86 Å [anticuboctahedron]"}, "lowest_mixture_of_other_formulas": [{"formula": "CuAu2", "space_group": "I4/mmm", "share_of_atoms": 0.5, "formation_energy_eV_per_atom": -0.046, "structure_is_from": "Alexandria"}, {"formula": "Au", "share_of_atoms": 0.5}], "energy_above_that_mixture_meV_per_atom": 31}, "structure": {"cell": {"a": 4.95, "c": 4.721}, "sites": [["Cu", "1a", 0, 0, 0], ["Au", "2c", "1/3", "2/3", 0], ["Au", "3g", 0.3259, 0, 0.5]], "relaxed_in": "r²SCAN", "before_relaxation": {"source": "a calculated one from the Alexandria database", "space_group": "P-62m", "cell": {"a": 5.005, "c": 4.797}, "sites": [["Cu", "1a", 0, 0, 0], ["Au", "2c", "1/3", "2/3", 0], ["Au", "3g", 0.3268, 0, 0.5]]}}, "notes_on_the_results": {"notes": ["Another structure of this formula, one from Alexandria in space group P4/mmm, lies 30 meV per atom below the crystal. That structure has a formation energy of −0.022 eV per atom and 16.5 Å³ per atom, and is listed with 6 atoms in its primitive cell. On its own mesh of k-points, that structure's gap is zero in r²SCAN.", "No lower state came from starting with parallel spins."]}, "run_times": {"relaxation_and_ground_state": ["The learned potential PET-MAD, first guess at the structure, which DFT may not use (6 atoms): 16 s on 4 vCPUs (Intel Xeon).", "r²SCAN single point, 5 runs (6 atoms): from 11 s (392 k-points, light settings) to 23 s (1,100 k-points) on 4 vCPUs (Intel Xeon), summing to 82 s.", "r²SCAN relaxation (6 atoms, 8×8×8 k-mesh, 6 steps): 28 s on 4 vCPUs (Intel Xeon).", "r²SCAN relaxation (6 atoms, 1,100 k-points, 5 steps): 16 s on 16 vCPUs (Intel Xeon).", "r²SCAN single point with band energies (6 atoms, 576 k-points, bands at 188 k-points): 33 s on 4 vCPUs (Intel Xeon).", "r²SCAN single point with density of states (6 atoms, 6×6×6 k-mesh, 12×12×12 k-mesh for the density of states): 20 s on 4 vCPUs (Intel Xeon).", "r²SCAN+SOC single point with density of states (6 atoms, 6×6×6 k-mesh, 12×12×12 k-mesh for the density of states): 23 s on 16 vCPUs (Intel Xeon).", "Together these used 22 vCPU-minutes."]}}